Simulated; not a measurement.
{"material": "amorphous SiO₂/largely crystalline HfO₂ with an oxide layer of Y, at 10.9×10¹⁴ cations/cm²", "family": "thinner and thicker dipole layers between amorphous silica and largely crystalline hafnia", "design": {"dopant": "Y", "codopant": null, "share": 50, "cations": 12}, "added_cations_1e14_per_cm2": {"Y": 10.88}, "method": "Learned potentials made this structure. NEP89 quenched the two films, and PET-MAD relaxed them, and then, with every mass set to 25 u, melted the middle of the stack at 5000 K, held it at 3200 K for 4.5 ps, cooled it to 1400 K in 9 ps and then to 100 K, and relaxed it. r²SCAN at 500 eV (PAW, Γ point, dipole correction) then relaxed it for up to 12 steps, towards 0.12 eV/Å. Atoms tagged 0 stayed where the potentials put them, and those tagged 2 moved as one body. The undoped stacks' and crystalline oxides' values were calculated beforehand in the DFT code, with the same PAW files. A threshold shift is the vacuum step of a blank, which is the same stack with a layer of HfO₂, less this stack's. The blank's layer has as many cations as this one. What HSE06 adds to the blank is taken from a blank with eight. No cell was tested for whether bonds still join the silica to the hafnia.", "check_against_measurements": "At this dose the method failed its check. With La, Al and Y, mean shifts from the blank were 0.37 V off, where predicting no shift gives 0.29, though the three came out in the measured order. From the stack with no layer, which wasn't the check's zero, they were 0.20 V off. The measured values were interpolated or scaled from other doses, and the other elements and quantities are unchecked at this one. Measured with Y alone, in other stacks: −0.14 V for 0.1 nm of its oxide, and −0.22 V for 0.7 nm (Zheng et al., IEEE Transactions on Electron Devices, 2022).", "limits": "There is no silicon channel, gate metal or fixed charge, and the layer was put at the interface by hand. The potentials have no explicit long-range electrostatics. PET-MAD's energies favour large dipoles more than r²SCAN's do, so it probably exaggerates differences between layers. The slab's free faces can set its gap. The melt's height is fixed by an assumed volume for each oxide, which the added thickness mostly repeats.", "note": "This is one small glass. Its step scatters from glass to glass by 0.6 to 1.2 V, depending on the layer, so only the mean of many is a prediction. A state's shares are as the DFT code divides it among the atoms, and another division would give other shares.", "zero_of_the_shifts": "The blank only adds HfO₂ to HfO₂, which should shift nothing, yet its vacuum step lies 0.41 ± 0.05 V from that of the stack with no layer, for an unknown cause. So the zero of these shifts is unsure by about that much, and those from the blank were mostly more negative than the measured ones.", "threshold_shift_of_all_cells_V": {"mean": -0.667, "standard_error": 0.079, "cells": 128, "mean_from_the_stack_with_no_layer": -0.257}, "r2SCAN": {"vacuum_step_hafnia_less_silica_eV": 1.425, "slab_gap_eV": 2.756, "highest_filled_state_shares": {"Si": 0.0, "O": 0.96, "Hf": 0.04, "Y": 0.0}, "lowest_empty_state_shares": {"Si": 0.32, "O": 0.66, "Hf": 0.0, "Y": 0.02}, "threshold_shift_V": -3.179, "largest_force_left_eV_per_angstrom": 0.073, "dopants": {"Y": {"effective_coordination_number": 5.34, "oxygen_bond_angstrom": 2.267, "share_of_its_oxygens_on_Si": 0.46, "share_of_its_oxygens_on_Hf": 0.54}}, "Si_O_Si_bridges": 39, "oxygens_on_one_Si": 18, "O_O_bonds": 0}, "structure_from_the_learned_potentials": {"cell_angstrom": [10.5, 10.5, 31.0], "elements": "Si O O O O O O O O O Si O Si O O Si Si Si O O O O Si O O O O O Si O O Si O O O Si Si O O O O O O O O Si O Si O O Si Si Si O Si Si Si Si O O Si O O Si O O O Si O O Si O O O Hf Hf Hf O O Hf Hf O O O O Hf O O O Hf O O Hf O O O Hf O O Hf Hf Hf O Hf O O O O Hf O Hf O O O Hf Hf O O O O Hf O Hf O Hf O O O O Hf O O O O O O O Hf O O O O Hf Hf O Y O Y O Y O O Y Y O Y O O O Y O O O Y Y Y O O Y O O Y O O", "tags": "101111111000101100001001001001001111110001001000101111111000110011000111211211111111222211121212121221211221222221112122212122121222112111211222111111111111111111111111111111", "positions_angstrom": [[5.715, 1.982, 13.601], [1.604, 3.578, 8.798], [8.71, 9.742, 10.019], [0.407, 3.081, 11.25], [2.384, 5.622, 16.705], [9.997, 8.419, 12.79], [9.596, 0.499, 12.313], [4.523, 6.266, 14.625], [5.362, 8.362, 13.428], [5.848, 6.997, 9.16], [1.526, 3.075, 7.265], [8.261, 9.441, 5.533], [9.071, 9.684, 13.245], [1.726, 1.472, 7.199], [10.4, 6.264, 14.313], [0.618, 7.479, 13.548], [8.939, 3.014, 6.18], [4.393, 4.19, 7.207], [9.164, 0.213, 7.656], [5.529, 4.785, 6.148], [5.554, 9.424, 10.94], [5.599, 0.946, 6.362], [9.341, 0.075, 6.039], [1.577, 8.445, 14.42], [7.541, 5.536, 7.718], [2.897, 3.779, 6.601], [5.33, 0.461, 13.076], [0.413, 10.182, 5.777], [8.28, 0.438, 8.977], [1.706, 6.803, 12.427], [4.138, 5.215, 8.439], [7.196, 8.347, 6.166], [0.934, 5.452, 10.319], [7.895, 5.169, 12.521], [0.787, 0.115, 10.276], [9.783, 0.312, 10.734], [1.576, 9.372, 9.624], [5.094, 3.182, 12.671], [1.435, 9.415, 8.017], [3.192, 10.084, 6.129], [8.231, 4.339, 5.476], [9.029, 1.571, 9.953], [5.116, 2.912, 7.902], [6.744, 0.899, 8.692], [7.988, 6.378, 10.11], [7.1, 5.345, 6.158], [7.702, 2.66, 7.203], [7.386, 6.855, 8.662], [3.034, 9.384, 10.272], [7.171, 6.848, 5.478], [1.458, 3.897, 10.391], [4.627, 6.146, 9.709], [5.962, 9.578, 12.531], [7.559, 9.466, 12.733], [4.422, 10.159, 9.997], [5.722, 7.384, 14.71], [7.225, 5.255, 11.069], [1.708, 10.411, 6.761], [7.702, 8.119, 7.695], [9.097, 1.572, 5.388], [2.843, 5.771, 18.302], [7.252, 3.729, 10.509], [4.488, 10.1, 8.358], [6.295, 1.896, 7.5], [0.93, 7.984, 10.114], [4.313, 1.178, 10.384], [5.653, 8.899, 6.183], [4.717, 10.113, 6.749], [10.487, 3.394, 6.69], [2.993, 3.971, 10.988], [1.7, 6.754, 10.792], [3.313, 6.742, 10.4], [4.751, 6.063, 25.612], [0.978, 6.063, 21.961], [1.962, 9.118, 18.574], [6.19, 9.566, 24.085], [8.534, 5.299, 14.797], [6.679, 3.907, 19.649], [8.876, 2.328, 17.796], [8.787, 0.829, 21.606], [0.042, 7.859, 21.496], [6.086, 9.467, 22.003], [4.934, 1.604, 20.847], [6.609, 5.957, 21.944], [2.309, 6.065, 25.561], [0.939, 2.565, 24.08], [10.001, 9.565, 25.612], [5.075, 0.816, 23.794], [3.888, 4.42, 21.091], [2.006, 4.368, 21.256], [4.833, 2.261, 17.862], [10.324, 7.815, 23.797], [4.66, 3.2, 19.684], [5.076, 7.814, 23.799], [7.41, 0.525, 20.24], [10.325, 4.316, 23.796], [1.837, 0.904, 21.265], [2.309, 2.565, 25.553], [8.495, 2.786, 21.649], [8.855, 4.313, 25.189], [6.192, 2.565, 24.09], [7.914, 4.148, 17.925], [10.001, 6.064, 25.612], [7.287, 7.807, 21.497], [1.07, 9.586, 21.998], [5.075, 4.314, 23.798], [2.351, 0.812, 23.598], [9.215, 4.665, 19.378], [0.94, 6.066, 24.086], [2.309, 9.568, 25.559], [3.603, 4.312, 25.186], [7.56, 2.567, 25.568], [7.603, 4.31, 23.605], [2.136, 3.025, 17.018], [7.998, 4.604, 21.08], [6.52, 7.878, 17.964], [7.603, 0.82, 23.605], [2.963, 9.794, 16.756], [7.602, 7.814, 23.604], [4.75, 9.564, 25.609], [3.603, 0.813, 25.184], [2.371, 2.481, 19.906], [6.189, 6.063, 24.088], [6.107, 7.953, 19.888], [3.604, 7.813, 25.187], [7.56, 9.568, 25.559], [8.914, 9.169, 21.628], [2.353, 4.316, 23.599], [8.909, 6.652, 20.956], [8.854, 7.814, 25.188], [10.003, 2.563, 25.609], [10.324, 0.814, 23.794], [9.521, 3.65, 14.096], [0.196, 1.806, 15.814], [4.75, 2.562, 25.612], [1.164, 2.664, 22.059], [3.133, 10.121, 20.042], [5.337, 10.27, 20.328], [7.56, 6.066, 25.561], [10.463, 0.975, 20.464], [7.402, 3.971, 15.89], [2.352, 7.814, 23.603], [0.94, 9.565, 24.084], [8.855, 0.814, 25.188], [5.38, 8.177, 16.133], [2.951, 7.636, 15.994], [7.217, 6.836, 14.738], [0.791, 10.18, 15.85], [7.362, 6.114, 17.841], [5.003, 3.066, 10.511], [7.189, 0.551, 16.392], [1.707, 5.281, 19.345], [3.705, 4.984, 12.943], [9.849, 6.797, 18.177], [5.858, 9.944, 18.386], [0.668, 2.24, 18.347], [5.473, 5.446, 10.989], [7.335, 2.049, 13.444], [0.61, 8.043, 19.641], [4.013, 3.741, 16.356], [9.324, 10.135, 14.741], [9.616, 5.13, 16.613], [2.747, 4.012, 14.41], [8.894, 3.051, 12.072], [0.898, 3.976, 15.464], [8.526, 1.93, 15.408], [0.598, 0.077, 18.029], [8.382, 8.534, 17.989], [8.2, 0.219, 18.245], [5.049, 2.105, 15.064], [0.887, 8.098, 17.04], [5.04, 0.463, 16.631], [3.218, 7.39, 18.34], [4.2, 4.866, 18.337]]}, "structure_after_r2SCAN": {"cell_angstrom": [10.5, 10.5, 31.0], "elements": "Si O O O O O O O O O Si O Si O O Si Si Si O O O O Si O O O O O Si O O Si O O O Si Si O O O O O O O O Si O Si O O Si Si Si O Si Si Si Si O O Si O O Si O O O Si O O Si O O O Hf Hf Hf O O Hf Hf O O O O Hf O O O Hf O O Hf O O O Hf O O Hf Hf Hf O Hf O O O O Hf O Hf O O O Hf Hf O O O O Hf O Hf O Hf O O O O Hf O O O O O O O Hf O O O O Hf Hf O Y O Y O Y O O Y Y O Y O O O Y O O O Y Y Y O O Y O O Y O O", "tags": "101111111000101100001001001001001111110001001000101111111000110011000111211211111111222211121212121221211221222221112122212122121222112111211222111111111111111111111111111111", "positions_angstrom": [[5.671, 2.015, 13.606], [1.604, 3.578, 8.798], [8.712, 9.758, 10.023], [0.375, 3.106, 11.235], [2.32, 5.652, 16.699], [9.964, 8.468, 12.746], [9.573, 0.545, 12.312], [4.473, 6.307, 14.598], [5.331, 8.412, 13.428], [5.848, 6.997, 9.16], [1.526, 3.075, 7.265], [8.261, 9.441, 5.533], [9.041, 9.723, 13.242], [1.726, 1.472, 7.199], [10.351, 6.314, 14.284], [0.57, 7.525, 13.526], [8.939, 3.014, 6.18], [4.393, 4.19, 7.207], [9.164, 0.213, 7.656], [5.529, 4.785, 6.148], [5.53, 9.459, 10.934], [5.599, 0.946, 6.362], [9.341, 0.075, 6.039], [1.526, 8.492, 14.392], [7.541, 5.536, 7.718], [2.897, 3.779, 6.601], [5.296, 0.512, 13.028], [0.413, 10.182, 5.777], [8.28, 0.438, 8.977], [1.662, 6.832, 12.404], [4.138, 5.215, 8.439], [7.196, 8.347, 6.166], [0.915, 5.477, 10.277], [7.858, 5.202, 12.514], [0.768, 0.15, 10.262], [9.769, 0.355, 10.738], [1.551, 9.394, 9.632], [5.039, 3.214, 12.68], [1.435, 9.415, 8.017], [3.192, 10.084, 6.129], [8.231, 4.339, 5.476], [9.019, 1.594, 9.923], [5.116, 2.912, 7.902], [6.744, 0.899, 8.692], [7.99, 6.381, 10.101], [7.1, 5.345, 6.158], [7.702, 2.66, 7.203], [7.386, 6.855, 8.662], [3.012, 9.414, 10.268], [7.171, 6.848, 5.478], [1.432, 3.923, 10.389], [4.61, 6.166, 9.713], [5.935, 9.616, 12.53], [7.534, 9.521, 12.705], [4.4, 10.188, 9.998], [5.67, 7.424, 14.712], [7.195, 5.279, 11.068], [1.708, 10.411, 6.761], [7.702, 8.119, 7.695], [9.097, 1.572, 5.388], [2.784, 5.81, 18.292], [7.201, 3.753, 10.507], [4.488, 10.1, 8.358], [6.295, 1.896, 7.5], [0.896, 8.009, 10.103], [4.279, 1.22, 10.319], [5.653, 8.899, 6.183], [4.717, 10.113, 6.749], [10.487, 3.394, 6.69], [2.959, 4.02, 10.991], [1.672, 6.778, 10.774], [3.278, 6.777, 10.347], [4.748, 6.155, 25.6], [0.95, 6.155, 21.944], [1.945, 9.165, 18.581], [6.186, 9.658, 24.073], [8.491, 5.348, 14.862], [6.613, 3.96, 19.669], [8.794, 2.354, 17.788], [8.756, 0.915, 21.613], [0.017, 7.95, 21.496], [6.063, 9.549, 21.99], [4.881, 1.659, 20.87], [6.608, 6.05, 21.93], [2.306, 6.157, 25.548], [0.936, 2.658, 24.068], [9.998, 9.657, 25.599], [5.072, 0.908, 23.782], [3.863, 4.516, 21.073], [1.984, 4.467, 21.274], [4.81, 2.303, 17.855], [10.32, 7.908, 23.785], [4.555, 3.233, 19.697], [5.073, 7.906, 23.786], [7.376, 0.601, 20.238], [10.322, 4.408, 23.784], [1.836, 0.977, 21.282], [2.306, 2.658, 25.541], [8.456, 2.869, 21.644], [8.852, 4.406, 25.176], [6.189, 2.657, 24.078], [7.828, 4.18, 17.967], [9.998, 6.157, 25.599], [7.275, 7.898, 21.487], [1.061, 9.675, 21.976], [5.072, 4.406, 23.785], [2.348, 0.905, 23.586], [9.153, 4.706, 19.361], [0.937, 6.158, 24.073], [2.306, 9.661, 25.546], [3.6, 4.405, 25.174], [7.557, 2.66, 25.555], [7.6, 4.403, 23.592], [2.077, 3.042, 17.028], [7.944, 4.685, 21.086], [6.462, 7.916, 17.979], [7.6, 0.912, 23.592], [2.932, 9.81, 16.735], [7.599, 7.907, 23.592], [4.747, 9.656, 25.597], [3.6, 0.905, 25.171], [2.385, 2.558, 19.884], [6.186, 6.156, 24.075], [6.065, 8.021, 19.892], [3.601, 7.906, 25.175], [7.556, 9.66, 25.546], [8.895, 9.262, 21.625], [2.35, 4.409, 23.587], [8.893, 6.752, 20.868], [8.851, 7.906, 25.175], [10.0, 2.656, 25.596], [10.32, 0.906, 23.781], [9.469, 3.705, 14.114], [0.122, 1.846, 15.83], [4.747, 2.654, 25.6], [1.169, 2.748, 22.04], [3.11, 10.182, 20.021], [5.314, 10.336, 20.331], [7.557, 6.158, 25.548], [10.449, 1.079, 20.473], [7.346, 4.007, 15.897], [2.349, 7.907, 23.591], [0.937, 9.657, 24.072], [8.852, 0.907, 25.176], [5.327, 8.201, 16.129], [2.874, 7.668, 15.986], [7.164, 6.872, 14.717], [0.765, 10.236, 15.875], [7.278, 6.147, 17.823], [4.965, 3.105, 10.542], [7.124, 0.559, 16.347], [1.642, 5.339, 19.333], [3.65, 5.008, 12.982], [9.796, 6.842, 18.252], [5.829, 9.998, 18.376], [0.598, 2.288, 18.393], [5.445, 5.488, 10.999], [7.288, 2.101, 13.443], [0.602, 8.108, 19.642], [3.951, 3.758, 16.369], [9.299, 10.159, 14.734], [9.565, 5.189, 16.622], [2.681, 4.037, 14.415], [8.865, 3.105, 12.131], [0.838, 4.004, 15.505], [8.464, 1.976, 15.442], [0.611, 0.138, 18.035], [8.324, 8.566, 18.021], [8.105, 0.252, 18.237], [4.995, 2.129, 15.057], [0.845, 8.147, 17.037], [4.975, 0.493, 16.64], [3.183, 7.423, 18.322], [4.132, 4.892, 18.323]]}, "run_times": ["melt and quench of 2 cells with the learned potential PET-MAD, 64 runs (174 atoms): 2,222 to 5,512 s each on 4 vCPUs (AMD EPYC, Intel Xeon).", "r²SCAN relaxation, 128 runs (174 atoms): 111 to 937 s each on 16 vCPUs (AMD EPYC, Intel Xeon).", "HSE06 single point, 4 runs (174 atoms): 446 to 554 s each on 16 vCPUs (AMD EPYC)."]}